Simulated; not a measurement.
{"title": "Diffusion of Pt through Os, by vacancies", "series": ["Guests in Os, on the host's site", "Pt in elemental metals, on the host's site"], "method": "Plane-wave PAW DFT in our DFT code, in a neutral periodic cell of the ideal crystal, of fixed size, at 0 K, with no zero-point energy or spin–orbit coupling. The learned potential PET-OMat-S 1.0 proposed starting structures, and gives none of the values. r²SCAN relaxed them with quicker settings: a 3×3×2 k-mesh, a smearing of 0.2 eV, coarser grids, larger cores for a host's late metals, and plane waves that fade out around 390 eV. r²SCAN's energies are single points at those structures, on a 6×6×5 mesh (interpolated from a coarser one) with that cutoff at 570 eV and a search for lower electronic and magnetic states, and are extrapolated from a smearing of 0.1 eV to none. PBEsol, RPBE and optB86b-vdW gave single points on the coarse mesh, with spin only where r²SCAN has moments and with those structures stretched to each one's own lattice, and take r²SCAN's correction for the mesh.", "search": "The potential found 7 forms and tried 33 paths between them. r²SCAN then made 8 relaxations, screened the saddles that could matter by single points, and made 12 climbing-image elastic bands, from bent starts. No saddle's vibrations were calculated. The search allows one vacancy, within 4.9 Å of the guest, and at most one host atom on a wrong site, so it leaves out clusters of vacancies. This is diffusion through the perfect lattice, while in a real film grain boundaries are often much faster.", "definitions": "The migration barrier is the highest saddle of the lowest path found on which the guest can travel without end, over the defect's lowest form. The pair has to travel as a whole, so the vacancy must also get round the guest, or leave it and come back. A binding energy is positive where the two attract. The activation energies are the highest saddle over the lone guest on its site, with and without the cost of making the vacancy, and hold at low temperature while few guests are paired. But where a vacancy costs less than the binding energy, most guests on these sites are paired in equilibrium, so the one with equilibrium vacancies counts from the pair, and equals the migration barrier. Clusters aren't allowed for. A guest that prefers another sort of site has to pay that difference too. A removed host atom joins the host. A relaxation volume is by how much the defect would swell the crystal at a fixed shape (which the bulk modulus also assumes), and directions are on the conventional cell's three axes.", "known_errors": "Against measurements, the main method's activation energies were 7% off on average (0.23 eV, and at worst 32% too low, for Pt in Pt) for self-diffusion in 9 metals, and 6% off on average (0.22 eV, and at worst 17% too high, for Al in Zr) for 14 solutes in Ni, W, Ti and Zr. Differences between guests in one host were off by 0.28 eV, which is 74% of their mean size, and 10 of the 11 over 0.3 eV had the right sign. That misses our mark for the differences. The barrier wasn't checked apart from the other terms. In tests, a final mesh 1.6 times as dense moved 9 barriers by 0.01 eV on average (0.4% of their size, and 0.03 eV at most), and 21 vacancies' formation energies by 0.03 eV on average (1.4% of their size, and 0.13 eV at most). Cells of twice the size moved 14 barriers by 0.09 eV on average (3.0% of their size, and 0.39 eV at most), and 12 vacancies' formation energies by 0.07 eV on average (2.3% of their size, and 0.29 eV at most). VASP in our DFT code's place moved 7 barriers by 0.01 eV on average (0.3% of their size, and 0.02 eV at most), and 4 vacancies' formation energies by 0.01 eV on average (0.3% of their size, and 0.02 eV at most). The search can miss a lower path or form. Of 53 routes that a test searched again, twice as hard and with other potentials, 4 ended with a saddle or a resting form over 0.1 eV lower, and 2 with one that much higher, by up to 23% of the barrier. Binding energies are less sure in proportion. The denser mesh moved 7 of them by 0.03 eV on average (9% of their size, and 0.06 eV at most), and the larger cells moved 10 by 0.04 eV (10%, and 0.14 eV at most).", "host": {"name": "Os", "structure": "hexagonal close-packed", "space_group": "P6_3/mmc (194)", "r²SCAN lattice constants, Å": [2.738, 2.738, 4.318], "r²SCAN bulk modulus, GPa": 427, "supercell": "96 sites, at least 10.95 Å from their images"}, "values": {"migration barrier, eV": {"r²SCAN": 3.25, "PBEsol": 3.29, "RPBE": 3.02, "optB86b-vdW": 3.11}, "vacancy's formation energy, eV": {"r²SCAN": 3.27, "PBEsol": 3.48, "RPBE": 3.08, "optB86b-vdW": 3.31}, "activation energy with equilibrium vacancies, eV": {"r²SCAN": 6.09, "PBEsol": 6.36, "RPBE": 5.69, "optB86b-vdW": 6.02}, "binding energy of the lowest pair, eV": {"r²SCAN": 0.43, "PBEsol": 0.41, "RPBE": 0.4, "optB86b-vdW": 0.39}, "activation energy at a fixed concentration of vacancies, eV": {"r²SCAN": 2.82, "PBEsol": 2.88, "RPBE": 2.62, "optB86b-vdW": 2.71}, "r²SCAN binding energy of a pair 4.71 Å apart, partly with the quicker settings, eV": 0.03, "the path's highest hop that moves the guest": {"in which": "the guest moves 2.65 Å", "its top over the lowest pair, eV": {"r²SCAN": 2.52, "PBEsol": 2.59, "RPBE": 2.34, "optB86b-vdW": 2.41}}, "directions": "That barrier is for travel within the (0 0 1) plane or any equivalent. A vacancy that goes further than 4.9 Å from the guest wasn't tried, and might open more directions at that barrier.", "migration barrier in all three dimensions (an upper bound), eV": {"r²SCAN": 3.43, "PBEsol": 3.49, "RPBE": 3.22, "optB86b-vdW": 3.29}, "agreement": "r²SCAN, PBEsol, RPBE and optB86b-vdW put the migration barrier from 3.02 to 3.29 eV, a spread of 8% of r²SCAN's value."}, "rates": {"about": "Each is log₁₀ of a rate in s⁻¹, as ν exp(−E/kT) with that functional's energy. ν is 3.4 THz, the frequency in a sine-shaped well of the limiting hop's r²SCAN height, length and mass. That leaves out the entropy and the number of equivalent hops, which can add two or more decades, and an error of 0.1 eV is 0.75 decades at 400 °C.", "one pair's passages over the highest saddle": {"100 °C": {"r²SCAN": -31.3, "PBEsol": -32.0, "RPBE": -28.3, "optB86b-vdW": -29.5}, "400 °C": {"r²SCAN": -11.8, "PBEsol": -12.1, "RPBE": -10.1, "optB86b-vdW": -10.7}, "800 °C": {"r²SCAN": -2.7, "PBEsol": -2.9, "RPBE": -1.7, "optB86b-vdW": -2.1}}, "one guest atom's, with equilibrium vacancies": {"100 °C": {"r²SCAN": -69.8, "PBEsol": -73.4, "RPBE": -64.4, "optB86b-vdW": -68.8}, "400 °C": {"r²SCAN": -33.1, "PBEsol": -35.1, "RPBE": -30.1, "optB86b-vdW": -32.6}, "800 °C": {"r²SCAN": -16.1, "PBEsol": -17.3, "RPBE": -14.2, "optB86b-vdW": -15.8}}}, "the lowest form, in r²SCAN": {"form": "The guest is on a site of Os, 0.04 Å from its centre. Empty site: Os (2.7 Å from the guest).", "guest's nearest atoms' distances, Å": {"Os": [2.69, 2.69, 2.69, 2.69, 2.71, 2.71, 2.73, 2.73, 2.77, 2.77, 2.83]}, "guest's Bader charge, e": -0.47, "guest's Bader volume, Å³": 16.1, "guest's moment, μB": 0.0, "relaxation volume, Å³": -3.1, "atoms around the guest (x y z from it, Å)": "Os -0.03 1.59 2.17; Os -0.03 1.59 -2.17; Os 1.36 -0.78 -2.19; Os 1.36 -0.78 2.19; Os -1.42 -0.78 2.17; Os -1.42 -0.78 -2.17; Os 1.34 -2.37 0.00; Os 1.33 2.39 0.00; Os -1.42 -2.37 0.00; Os -1.41 2.38 0.00; Os -2.83 0.01 0.00"}, "the highest saddle, in r²SCAN": {"on a hop in which": "an atom of Os moves 2.71 Å", "that atom's nearest atoms' distances, Å": {"Os": [2.42, 2.46, 2.46, 2.58, 2.82, 2.82, 2.85, 2.85]}, "guest's nearest atoms' distances, Å": {"Os": [2.69, 2.69, 2.7, 2.7, 2.72, 2.72, 2.73, 2.74, 2.76, 2.77, 2.78]}, "guest's Bader charge, e": -0.47, "guest's Bader volume, Å³": 15.9, "guest's moment, μB": 0.0, "relaxation volume, Å³": 0.2, "atoms around the guest (x y z from it, Å)": "Os 1.34 -0.79 2.19; Os 1.34 -0.79 -2.19; Os -0.06 1.60 2.18; Os -0.06 1.60 -2.18; Os -1.42 -0.77 2.18; Os -1.42 -0.78 -2.18; Os 1.31 -2.40 0.00; Os 1.29 2.41 0.00; Os -2.76 0.01 0.00; Os -1.43 -2.37 0.00; Os -1.44 2.38 0.00"}, "path": {"about": "Energies here are r²SCAN's with the quicker settings, over form A, which is the lowest with the final ones. These hops can be repeated without end, and each round advances the guest by 2.37 Å along [1 -1 0] on average.", "forms": {"A": {"energy, eV": 0.0, "form": "The guest is on a site of Os, 0.04 Å from its centre. Empty site: Os (2.7 Å from the guest)."}, "B": {"energy, eV": 0.38, "form": "The guest is on a site of Os, 0.0 Å from its centre. Empty site: Os (4.7 Å from the guest)."}}, "hops": [{"from": "A", "to": "B", "in which": "an atom of Os moves 2.71 Å", "top, eV": 3.27}, {"from": "B", "to": "A", "in which": "an atom of Os moves 2.71 Å", "top, eV": 3.27}, {"from": "A", "to": "A", "in which": "an atom of Os moves 2.74 Å", "top, eV": 3.12}, {"from": "A", "to": "A", "in which": "the guest moves 2.65 Å", "top, eV": 2.5}]}, "run_times": ["r²SCAN relaxation of the perfect supercell, in our DFT code (96 atoms): 90 s on 16 vCPUs (AMD EPYC).", "r²SCAN single points at the full cutoff, on the fine mesh with a search for lower electronic states, and on the coarse mesh, in our DFT code, 2 runs (95 to 96 atoms): 1,422 to 1,762 s each on 16 vCPUs (AMD EPYC).", "single points in PBEsol, RPBE, optB86b-vdW, in our DFT code, 2 runs (95 to 96 atoms): 238 to 382 s each on 8 vCPUs (AMD EPYC).", "relaxations of a reference crystal or molecule in each functional, in our DFT code, 4 runs (1 to 2 atoms): 12 to 20 s each on 8 vCPUs (AMD EPYC).", "a search for forms and paths with the learned potential PET-OMat-S 1.0, which only proposes structures (95 atoms): 217 s on 8 vCPUs (AMD EPYC).", "a stretch of the search for the lowest path, which is many r²SCAN relaxations and elastic bands, in our DFT code (95 atoms): 270 s on one H100.", "r²SCAN single points at the full cutoff, on the fine mesh with a search for lower electronic states, and on the coarse mesh, in our DFT code, 8 runs (95 to 96 atoms): 49 to 74 s each on one H100.", "single points in PBEsol, RPBE, optB86b-vdW, in our DFT code, 2 runs (95 to 96 atoms): 14 to 93 s each on one H100.", "a search for single sites' forms with the learned potential PET-OMat-S 1.0, which only proposes structures, 2 runs (95 to 96 atoms): 61 to 122 s each on 4 vCPUs (AMD EPYC).", "r²SCAN relaxations of one site, in our DFT code, 2 runs (95 to 96 atoms): 135 to 168 s each on 8 vCPUs (AMD EPYC, AMD EPYC 9755)."]}